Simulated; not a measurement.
{"formula": "V5MnRu2", "space_group": "I4/mmm", "property": "Mössbauer parameters", "of": {"nucleus": "99Ru"}, "method": {"name": "r²SCAN", "program": "dft", "known_error": "In our tests its isomer shifts missed 11 measured ones by 0.06 mm/s on average, of a range of 1.9."}, "notes": ["The parameters are for atoms at rest. Velocities are for the γ ray of 89.4 keV. The coupling is eQVzz, for the excited level's tabulated quadrupole moment Q of +231 mb (Stone, IAEA, INDC(NDS)-0833, 2021).", "The hyperfine field rests on the calculated magnetic order, leaves out its orbital and dipolar parts, which can be as large, and isn't given as a value. In our tests on two oxides, with parallel spins, it was 0.9 and 2.9 times the measured one.", "The isomer shift is against Ru metal, from the density at the nucleus by a straight line that is fitted to the measured shifts of 11 sites. Four of those are complex ions, which we calculated in salts of our own choice. We haven't compared this nucleus's calculated couplings with measured ones.", "The gradients are those of the magnetic state, whose order, uneven filling of the orbitals or slight distortion can give a site a gradient or an asymmetry that the structure's symmetry forbids.", "The remaining notes are on the crystal's structure and ground state.", "r²SCAN can give a metal moments that are too large, or that the real one lacks, and can choose the wrong order."], "values": {"sites": {"Ru": {"isomer_shift_mm_per_s": 0.13, "quadrupole_coupling_mm_per_s": -0.1, "Vzz_1e21_V_per_m2": -1.27, "asymmetry": 0, "Vzz_axis": "along c", "contact_hyperfine_field_T": null}}}, "structure": {"cell": {"a": 4.177, "c": 11.885}, "sites": [["V", "2a", 0, 0, 0], ["V", "8g", 0, 0.5, 0.1213], ["Mn", "2b", 0, 0, 0.5], ["Ru", "4e", 0, 0, 0.2509]], "relaxed_in": "r²SCAN", "starting_structure": "a calculated one from the Alexandria database"}, "ground_state": {"method": "r²SCAN", "program": "dft", "energy_above_hull_meV_per_atom": 35, "magnetic_order": "ferrimagnetic"}, "notes_on_the_results": {"notes": ["At Ru the calculation gives a contact hyperfine field of size 1.4 T.", "By Löwdin's projections, Ru's d orbitals hold 7.36 electrons, and dxy + dx²−y² − (dxz + dyz)/2 − dz² is +0.02, with z along the axis of Vzz. These counts move charge from anions to cations, so they compare only between sites with like neighbours, and to about 0.03 electron. A positive imbalance makes Vzz more positive, but uneven p orbitals, which aren't counted, often outweigh it."]}, "run_times": {"this_property": ["r²SCAN single point with electric field gradients, 2 runs (8 atoms, spin-polarised): 53 s (1,944 k-points) and 89 s (4,000 k-points) on 16 vCPUs (AMD EPYC).", "r²SCAN single point (8 atoms, 864 k-points, spin-polarised): 1.9 min on 4 vCPUs (AMD EPYC).", "Together these used 45 vCPU-minutes."]}}